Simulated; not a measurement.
{"material": "amorphous In₇₈Ga₁₇Sn₅ oxide", "nominal_atomic_percent": {"Ga": 6.73, "In": 30.89, "O": 60.4, "Sn": 1.98}, "how_its_cells_were_made": "The learned potential PET-MAD-S 1.6 cooled 6 melts of about 101 atoms (starting temperature 2900 to 3700 K) at 64 to 250 K/ps, with its pressure corrected to DFT's, to 45% of their starting temperature, and then to 300 K in a few ps. VASP, in r²SCAN+rVV10 without spin, then relaxed each glass's atoms and volume at 0 K. Springs kept the hot anions from pairing. So fast a quench leaves more disorder than a real glass has, and the composition may really crystallise or unmix.", "cell": "Number 4 of 6. One cell's values scatter about the glass's.", "atoms_in_the_cell": {"Ga": 6, "In": 32, "O": 61, "Sn": 2}, "structure": {"method": "A learned potential's quench, last relaxed in r²SCAN+rVV10 by our DFT code.", "cubic_cell_side_angstrom": 10.91, "positions_angstrom": {"Ga": [[10.06, 4.95, 9.41], [10.8, 2.8, 0.49], [2.17, 10.82, 3.59], [10.41, 10.57, 1.51], [7.59, 0.88, 8.07], [3.55, 6.94, 8.02]], "In": [[2.65, 3.81, 9.38], [4.75, 10.18, 8.44], [5.51, 3.91, 7.67], [5.76, 5.35, 4.35], [7.02, 7.23, 9.16], [9.95, 5.51, 3.43], [8.34, 2.65, 5.61], [7.27, 9.3, 5.86], [1.57, 8.71, 9.67], [2.35, 0.45, 0.39], [1.79, 9.86, 6.54], [2.57, 2.03, 6.11], [2.48, 5.28, 4.45], [9.74, 7.79, 0.24], [7.98, 2.0, 2.56], [7.45, 8.03, 2.92], [8.06, 6.14, 6.38], [4.78, 5.26, 1.3], [5.63, 2.11, 10.77], [1.61, 5.63, 0.95], [4.45, 8.29, 5.23], [7.33, 10.14, 0.02], [10.02, 10.4, 4.79], [5.09, 10.74, 2.47], [0.16, 2.49, 3.45], [4.56, 8.1, 0.27], [10.82, 1.55, 8.72], [7.71, 5.23, 1.06], [0.18, 7.05, 6.78], [3.26, 2.7, 2.55], [0.16, 3.96, 6.58], [1.82, 8.2, 2.58]], "O": [[5.5, 10.01, 4.52], [9.64, 6.67, 5.15], [2.57, 9.06, 4.55], [9.41, 1.37, 4.09], [9.94, 2.29, 6.97], [9.9, 1.46, 1.47], [0.95, 5.07, 9.9], [10.09, 3.87, 4.72], [3.06, 9.92, 2.04], [1.42, 5.51, 6.2], [3.26, 10.06, 9.92], [0.62, 10.21, 0.12], [7.15, 2.51, 7.4], [7.23, 4.47, 5.41], [8.64, 3.96, 2.43], [4.13, 1.37, 1.13], [1.31, 2.08, 10.38], [6.2, 10.83, 6.99], [3.16, 7.28, 9.82], [1.58, 2.82, 7.75], [1.63, 1.36, 2.37], [6.24, 3.7, 0.97], [3.11, 4.14, 0.66], [8.83, 5.98, 10.33], [4.17, 4.41, 3.23], [4.09, 6.28, 5.19], [6.0, 6.4, 10.86], [4.54, 2.75, 6.09], [10.68, 7.91, 8.9], [0.84, 7.59, 0.71], [9.03, 0.35, 9.19], [3.85, 1.04, 3.91], [1.96, 3.22, 4.43], [1.22, 0.57, 5.15], [6.35, 0.59, 9.54], [6.75, 0.81, 1.41], [8.14, 8.08, 7.36], [6.01, 9.04, 1.62], [6.77, 1.76, 4.38], [6.38, 6.13, 2.55], [3.55, 0.18, 6.76], [4.5, 2.81, 9.19], [3.41, 6.94, 1.69], [8.98, 6.8, 2.04], [1.13, 6.24, 3.14], [0.64, 10.52, 8.26], [10.73, 9.04, 6.23], [8.92, 9.51, 1.34], [0.42, 3.97, 1.81], [2.06, 7.97, 7.45], [8.73, 10.72, 6.68], [9.76, 3.18, 9.92], [5.84, 8.92, 9.75], [6.57, 7.45, 4.95], [0.4, 9.9, 3.05], [6.71, 5.63, 7.9], [3.75, 5.13, 8.04], [9.87, 5.38, 7.63], [8.31, 9.49, 4.08], [4.73, 8.27, 7.31], [8.43, 8.73, 9.81]], "Sn": [[5.28, 0.97, 5.47], [9.63, 9.51, 8.14]]}}, "density": {"method": "The volume that VASP's r²SCAN+rVV10 gave after the learned potential's quench.", "known_error": "It was 4% from the measured density (root mean square) in 45 oxide glasses and dense films.", "g_per_cm3": 6.78}, "thermal_conductivity": {"method": "Calculated by the harmonic theory of Allen and Feldman, in r²SCAN+rVV10 without spin, by our plane-wave PAW DFT code. That relaxed the cell's atoms again at its volume, to 0.003 eV/Å, and found its force constants by perturbation theory, at 500 eV and Γ. They were interpolated to 4×4×4 wavevectors, with the long-ranged forces of the Born charges. A mode's diffusivity sums its couplings to the others by the heat flux, and we gave that sum's delta function a Gaussian's standard deviation of 1 meV, which is four spacings of the lower half of the modes. The modes have Bose–Einstein statistics, and the structure is frozen at every temperature. Anharmonicity, the long free paths of sound waves, any electrons' heat and a film's interfaces are left out.", "known_error": "It usually reads low, and it failed its check on films. For about 55 bulk oxide glasses at room temperature, it gave a median 0.8 of the measured value, and 0.65 to 1.1 for eight in ten. About a quarter of those were measured as diffusivities, which we multiplied by our own heat capacities. For 19 oxide and nitride films the median was 0.8 too, but that range was 0.5 to 1.6, and it predicted the changes between one laboratory's films no better than assuming none. In–Zn and In–Ga–Zn oxides read 0.45 to 0.75, and no oxide of Hf or Zr could be checked. Other temperatures are nearly unchecked, and the cold values can be much lower still, as Si₃N₄'s was at 100 K.", "at_300_k_w_per_m_k": 0.821, "along_x_y_and_z_at_300_k_w_per_m_k": [0.855, 0.854, 0.754], "by_temperature_w_per_m_k": {"100 K": 0.457, "150 K": 0.602, "200 K": 0.704, "250 K": 0.773, "300 K": 0.821, "400 K": 0.878, "500 K": 0.909, "600 K": 0.927}}, "dielectric_response": {"method": "Perturbation theory in r²SCAN+rVV10 by our DFT code, on a shifted 2×2×2 mesh, with the ions' part from the harmonic modes at Γ. One soft mode can dominate that part in a cell.", "known_error": "These weren't themselves checked against measurements. In 356 oxide cells both constants were a median 2% above those of a method in VASP, whose static constant erred by about 25% against measured oxides. That one was 1.6 to 1.8 times too high for five of nine films with much La or Zr, and only 0.4 to 0.6 of the four highest measured constants, those of Nb₂O₅, SrTa₂O₆, LaLuO₃ and a bismuth borate.", "electronic_dielectric_constant": 4.41, "static_dielectric_constant": 14.7, "mean_born_charges_e": {"Ga": 2.95, "In": 3.29, "O": -2.15, "Sn": 4.07}}, "notes_on_the_results": {"remarks": ["2 of the 6 melts showed Bragg peaks at first, and ended amorphous only when cooled again, faster."]}, "run_times": ["r²SCAN+rVV10 relaxation, perturbation theory with a field and Allen–Feldman sums in our DFT code (101 atoms): 545 s on 16 vCPUs (AMD EPYC)."]}